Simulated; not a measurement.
{"formula": "Zr4AlAs", "space_group": "P4/mcc", "property": "electric field gradients and quadrupole couplings", "method": {"name": "r²SCAN", "program": "dft", "known_error": "In our tests on 74 crystals, 83 quadrupole couplings of various elements lay typically 10% from the measured ones, and within 25% four times in five, though small ones can be far off."}, "notes": ["The gradients are for atoms at rest. Vzz is the tensor's principal value of largest size. A coupling is the size of eQVzz/h, for the isotope's tabulated quadrupole moment Q (Stone, IAEA, INDC(NDS)-0833, 2021)."], "caution": "Some of these results are doubtful; see the notes after them.", "values": {"sites": {"Zr": {"Vzz_1e21_V_per_m2": 4.36, "asymmetry": 0.22, "isotope": "91Zr", "quadrupole_coupling_size_MHz": 18.5, "highest_NQR_line_MHz": 5.51}, "Al": {"Vzz_1e21_V_per_m2": 1.27, "asymmetry": 0.0, "isotope": "27Al", "quadrupole_coupling_size_MHz": 4.52, "highest_NQR_line_MHz": 1.36}, "As": {"Vzz_1e21_V_per_m2": 18.2, "asymmetry": 0.0, "Vzz_axis": "along c (towards a neighbouring As)", "isotope": "75As", "quadrupole_coupling_size_MHz": 137, "highest_NQR_line_MHz": 68.5}}}, "structure": {"cell": {"a": 6.664, "c": 5.493}, "sites": [["Zr", "8m", 0.158, 0.3496, 0], ["Al", "2a", 0, 0, 0.25], ["As", "2c", 0.5, 0.5, 0.25]], "relaxed_in": "r²SCAN", "starting_structure": "a calculated one from the Alexandria database"}, "ground_state": {"method": "r²SCAN", "program": "dft", "energy_above_hull_meV_per_atom": 50, "magnetic_order": "none"}, "notes_on_the_results": {"notes": ["By Löwdin's projections, As's p orbital along the axis of Vzz holds 1.06 electrons, and the two across it 1.34 each on average. These counts move charge from anions to cations, so they compare only between sites with like neighbours, and to about 0.03 electron. In our tests such counts followed large changes of a gradient, but not always those of about 10%.", "At Zr and Al, a coarser mesh of k-points may change the gradient by up to a quarter, or by 0.04 × 10²¹ V/m² where it is small.", "The remaining notes are on the crystal's structure and ground state.", "The crystal lies 50 meV per atom above another structure of this formula, one from our own calculations in space group I422."]}, "run_times": {"this_property": ["r²SCAN single point with electric field gradients (12 atoms, 768 k-points): 10 s on 16 vCPUs (AMD EPYC).", "r²SCAN single point with electric field gradients (12 atoms, 360 k-points): 17 s on 4 vCPUs (AMD EPYC).", "r²SCAN single point (12 atoms, 360 k-points): 28 s on 4 vCPUs (AMD EPYC).", "Together these used 5.7 vCPU-minutes."]}}